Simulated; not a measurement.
{"formula": "KLa5V2O13", "space_group": "C2/m", "property": "relaxed structure and formation energy", "method": {"name": "r²SCAN", "program": "dft", "known_error": "On oxides and halides in our tests, it missed measured formation enthalpies by 0.07 eV per atom and volumes by 1% on average. Its competing phases and elements may have used any of our builds. Put on one zero, their energies agreed within 0.13 meV per atom in nine of ten, but about one magnetic run in fifty ended in another state."}, "notes": ["A learned potential took the relaxation's first steps, and DFT finished it. No distortion of lower symmetry was looked for, except any that an order of spins or orbitals brings, so the crystal may be unstable against one.", "The hull is built from a list of measured and predicted phases of these elements, in the same method. Most of those were relaxed by a learned potential and then loosely by DFT, which in a few left the potential's cell as it was.", "In our tests the cohesive energies of 22 transition metals missed by 0.4 eV per atom on average, and a compound carries its elements' errors in proportion.", "A label such as La1 counts that element's sites, in the structure's order.", "The formation energy is relative to bcc K, double hcp La, bcc V and O₂ molecules.", "Our list of phases has no other structure of this formula, so none was compared.", "In a chromate or an alkali metal's vanadate, the gap in r²SCAN can be too wide, as four were by 15 to 23% in our tests."], "values": {"formation_energy_eV_per_atom": -3.37, "energy_above_hull_meV_per_atom": 0, "cohesive_energy_eV_per_atom": 6.55, "band_gap_eV": 3.28, "gap_is_direct": true, "least_direct_gap_eV": 3.28, "density_g_per_cm3": 5.21, "volume_Å3_per_atom": 15.84, "magnetic_order": "none", "dimensions_of_bonding": 3, "is_polar": false, "nearest_neighbours_Å": {"V–O": 1.68, "La–O": 2.3, "K–O": 2.72}, "neighbours": {"K": "8 O at 2.72 to 2.86 Å [distorted KO₈ cube]", "La1, La2, La3 and La4": "7 O at 2.30 to 2.80 Å [more O from 3.54 Å]", "La5": "8 O at 2.47 to 2.75 Å [LaO₈ cube]", "V1 and V2": "4 O at 1.68 to 1.74 Å [VO₄ tetrahedron]", "O1, O7 and O9": "4 La at 2.30 to 2.55 Å", "O2, O3 and O4": "1 V at 1.68 to 1.69 Å, 2 K at 2.75 to 2.86 Å and 1 La at 2.69 to 2.80 Å", "O5": "1 V at 1.71 Å, 1 La at 2.49 Å and 2 K at 2.72 Å", "O6 and O8": "1 V at 1.73 to 1.74 Å and 3 La at 2.59 to 2.75 Å"}, "shortest_distances_of_other_pairs_Å": {"K–K": 2.95, "K–V": 3.23, "La–V": 3.34, "La–La": 3.73}, "lowest_mixture_of_other_formulas": [{"formula": "La2O3", "space_group": "P-3m1", "share_of_atoms": 0.397, "formation_energy_eV_per_atom": -3.683, "structure_is_from": "the Materials Project"}, {"formula": "LaVO4", "space_group": "I4_1/amd", "share_of_atoms": 0.381, "formation_energy_eV_per_atom": -3.287, "structure_is_from": "the Materials Project"}, {"formula": "K3LaV2O8", "space_group": "P2_1/m", "share_of_atoms": 0.222, "formation_energy_eV_per_atom": -2.806, "structure_is_by_analogy": true}], "energy_above_that_mixture_meV_per_atom": -33}, "structure": {"cell": {"a": 20.199, "b": 5.936, "c": 12.587, "beta": 118.2}, "sites": [["K", "4g", 0, 0.2487, 0], ["La", "4i", 0.0314, 0, 0.6666], ["La", "4i", 0.1908, 0, 0.4119], ["La", "4i", 0.2379, 0, 0.7427], ["La", "4i", 0.3347, 0, 0.1146], ["La", "4i", 0.3915, 0, 0.4433], ["V", "4i", 0.1551, 0, 0.0544], ["V", "4i", 0.4411, 0, 0.7416], ["O", "4h", 0, 0.2434, 0.5], ["O", "4i", 0.0801, 0, 0.9154], ["O", "4i", 0.1276, 0, 0.161], ["O", "4i", 0.3854, 0, 0.8071], ["O", "4i", 0.4668, 0, 0.1496], ["O", "8j", 0.0761, 0.2665, 0.3495], ["O", "8j", 0.1374, 0.2504, 0.7298], ["O", "8j", 0.2111, 0.2333, 0.07], ["O", "8j", 0.2169, 0.2459, 0.5823]], "relaxed_in": "r²SCAN", "before_relaxation": {"source": "a calculated one from the Materials Project", "space_group": "C2/m", "cell": {"a": 20.379, "b": 5.971, "c": 12.69, "beta": 117.9}, "sites": [["K", "4g", 0, 0.2489, 0], ["La", "4i", 0.0308, 0, 0.6646], ["La", "4i", 0.1921, 0, 0.4138], ["La", "4i", 0.2363, 0, 0.7411], ["La", "4i", 0.336, 0, 0.1156], ["La", "4i", 0.3915, 0, 0.4417], ["V", "4i", 0.1576, 0, 0.0582], ["V", "4i", 0.4394, 0, 0.7382], ["O", "4h", 0, 0.2428, 0.5], ["O", "4i", 0.0814, 0, 0.9185], ["O", "4i", 0.1313, 0, 0.1681], ["O", "4i", 0.3826, 0, 0.8039], ["O", "4i", 0.4676, 0, 0.1527], ["O", "8j", 0.0773, 0.2629, 0.3534], ["O", "8j", 0.1363, 0.2512, 0.7293], ["O", "8j", 0.2135, 0.2369, 0.0719], ["O", "8j", 0.2166, 0.246, 0.5825]]}}, "notes_on_the_results": {"notes": ["Through their 7 O, La1 to La3 each share edges with 7 La, and corners with 2 La and 3 V. Through its 7 O, La4 shares edges with 6 La and 1 V, and corners with 2 La and 3 V. Through its 8 O, La5 shares edges with 11 La and 1 V. Through its 4 O, each V shares an edge with 1 La, and corners with 6 La. That count leaves out K.", "The LaVO₄ in the mixture lies 10 meV per atom below a measured form, which is in space group P2_1/c (COD 2300278).", "The relaxed crystal is itself among the listed phases, one from the Materials Project, and the Materials Project or the COD lists a sample in its space group.", "No moments survive from a start with parallel spins.", "The band gap is direct, at Γ."]}, "run_times": {"relaxation_and_ground_state": ["The learned potential PET-OMat, first guess at the structure, which DFT may not use (42 atoms): 10 s on 4 vCPUs (Intel Xeon).", "r²SCAN single point, 2 runs (42 atoms): 19 s (60 k-points) and 20 s (24 k-points, spin-polarised) on 16 vCPUs (AMD EPYC).", "r²SCAN relaxation (42 atoms, 24 k-points, 7 steps): 23 s on 16 vCPUs (AMD EPYC).", "r²SCAN single point with band energies, 2 runs (42 atoms, 24 k-points): 17 s (bands at 13 k-points) and 22 s (bands at 34 k-points) on 16 vCPUs (AMD EPYC).", "Together these used 28 vCPU-minutes."]}}